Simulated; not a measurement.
{"formula": "Rb2Cu3PdF12", "space_group": "R-3m", "property": "magnetic ordering temperature, exchange couplings and magnons", "method": {"name": "r²SCAN+U (U = 3 eV on Cu) fit to collinear orders' energies, with a classical Monte Carlo", "program": "The DFT code and UppASD 6.0.2", "known_error": "Our tests had too few crystals with such spins to give its error."}, "notes": ["These values belong to the calculated collinear order, which may well not be the real one, and another order would have others.", "The couplings are from the energies of collinear orders, with the relaxed crystal held. 11 runs were made, in cells of up to 36 atoms. The k-meshes have 18 to 50 points. The order's distortion, which is averaged out of the structure, is left out of these runs too. It lowers the calculated order, so the model can understate that order's stability and its ordering temperature.", "The Curie–Weiss temperature is much rougher than an ordering temperature, and can have the wrong sign where couplings compete.", "With the same couplings, quantum spins S would have mean-field and Curie–Weiss temperatures (S + 1)/S times as large as these classical ones.", "With a U the couplings and magnons may still be too strong. Classical spins order too low, which can hide that in the temperature.", "The remaining notes are on the crystal's structure and ground state.", "In our tests on five chlorides and bromides, the gap in r²SCAN with a U was up to 1.5 eV too narrow. We have tested no fluoride, whose gap may be several eV too narrow.", "r²SCAN+U can choose the wrong magnetic order, or give one to a crystal that really has none.", "Where Cu is beyond divalent, the gap and the moments can be false: r²SCAN with a U gave both to LaCuO₃, whose films are paramagnetic metals (Wang et al., arXiv:2504.07369, 2025)."], "caution": "Some of these results are doubtful; see the notes after them.", "structure": {"cell": {"a": 6.995, "c": 19.756}, "sites": [["Rb", "6c", 0, 0, 0.3926], ["Cu", "9d", 0.5, 0, 0.5], ["Pd", "3a", 0, 0, 0], ["F", "18h", 0.1325, 0.8675, 0.1891], ["F", "18h", 0.1321, 0.8679, 0.9463]], "relaxed_in": "r²SCAN+U (U = 3 eV on Cu)", "starting_structure": "a calculated one from the Alexandria database"}, "values": {"neel_temperature_K": null}, "ground_state": {"method": "r²SCAN+U", "program": "dft", "energy_above_hull_meV_per_atom": 17, "magnetic_order": "antiferromagnetic"}, "notes_on_the_results": {"notes": ["Without a U, this fit gave KCuF₃ five times its measured temperature, so with spins on Cu none of the figures below is given as a value.", "They are fitted to E = −Σ J e·e over pairs of unit vectors, so a positive J favours parallel spins. There are 5 couplings, out to 7.0 Å, which take in those of longer bonds. Of the couplings, 3 are too small to tell from none, and taken as none. The fit misses the energies by 0.04 meV per spin, where those energies span 18 meV per spin. The spins are Cu 1.0 μB, by the orders' net moments.", "The chief couplings in meV, each with the first atom's number of such neighbours and how their spins lie: Cu–Cu −6.65 (4 at 3.50 Å, 67% opposed), −0.15 (4 at 6.06 Å, 33% opposed).", "All of one atom's couplings add up to: Cu +8.66 meV. In such a sum each counts as positive where it favours this order. In the model, parallel spins lie 18 meV per spin above this order, with the structure held.", "Cooled in UppASD, the model ends in a spiral or canted state, 2.5 meV per spin below this order. That gain is 36.3% of the cooled state's energy. In that state the Cu–Cu pairs at 3.50 Å that are parallel in this order have a mean cosine of −0.50, and the Cu–Cu pairs at 3.50 Å that are opposed in this order have a mean cosine of −0.50.", "In a classical Monte Carlo (UppASD) the cooled state orders at 4.9 K, against 53 K in mean field. That state isn't the collinear order that was calculated. In one direction its order has next to no stiffness, since its layers or chains are hardly coupled or since couplings cancel, and a lone layer or chain of such spins never quite orders. So the Monte Carlo's figure is only an estimate: the temperature at which the order spreads across the finite sample that was simulated, or across one of its layers. Whether and where the real crystal orders would depend on its anisotropy and on quantum fluctuations, which are left out. The Curie–Weiss temperature is −105 K for these classical spins.", "The remaining notes are on the crystal's structure and ground state.", "In its magnetic order, a distortion shifts atoms by up to 0.03 Å, which is averaged out in the structure that is given."]}, "run_times": {"this_property": ["r²SCAN+U single point, 9 runs (36 atoms, spin-polarised): from 10 s (18 k-points) to 48 s (25 k-points) on 16 vCPUs, summing to 3.5 min.", "r²SCAN+U single point, 2 runs (18 atoms, 50 k-points, spin-polarised): 31 to 53 s each on 4 vCPUs (Intel Xeon).", "UppASD, classical Heisenberg Monte Carlo temperature scan with the model's ground state (6 spins and 24 couplings per cell, supercells of some thousands of spins): 50 s on 16 vCPUs (AMD EPYC).", "Together these used 75 vCPU-minutes."]}}